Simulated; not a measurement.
{"conductor": "Ta2Si (CuAl2 type)", "space_group": "I4/mcm (140)", "shape": "a free-standing (110) film with both faces ending in Ta that, as cut, lies 0.75 Å above the next layer, of Si", "atoms_in_the_bare_cut's_repeat": "Ta2Si2", "nominal_thickness_nm_at_r²SCAN's_lattice": 0.29, "series": ["The (110) films of Ta2Si (CuAl2 type) with both faces ending in Ta that, as cut, lies 0.75 Å above the next layer, of Si"], "about": "The ballistic conductance counts the channels that are open along the current, with the atoms at rest. It's the most that this perfect periodic structure could pass, with ideal contacts, and isn't a resistivity: a real line conducts far less once it's longer than a mean free path, and roughness can scatter its surface's states most.", "method": "Plane-wave PAW DFT in VASP, in r²SCAN, PBEsol, RPBE and PBEsol+SOC, at 450 eV, with the datasets Si and Ta_pv, about 15 Å of vacuum and no dipole correction. The structure is r²SCAN's, and in PBEsol and RPBE it's scaled evenly to that method's own bulk volume, without being relaxed again. PBEsol+SOC adds spin–orbit coupling to PBEsol's converged potential, without further self-consistency. The self-consistent run, which gives the work function, has a Gaussian smearing of 0.06 eV, and k-points that span 60 Å or more. In its fixed potential we took the bands and their slopes at 216 k-points in r²SCAN. Our own script then continued each level linearly across its cell of that mesh, found the chemical potential at 300 K, and averaged the number of open channels over the electrons' energies. The bulk's values are calculated likewise, along the same direction. The nominal thickness is that of a layer that holds the conductor's atoms at the bulk's mean volume for an atom. The excess energy is at 0 K, over as much of the bulk crystal as its atoms make, with the rest as diamond Si. That is a lower bound, as the conductor may form a richer compound before it can stand beside that element. 1 fΩ m² is 10⁻¹⁵ Ω m², and one quantum is 77.5 µS.", "structure_found_by": "It's a flat cut through the crystal. It keeps r²SCAN's bulk lattice along its plane, in the shortest repeat. PBEsol relaxed all its atoms, both as cut and from a shaken start with no symmetry. The shaken one ended 0.012 eV lower, and r²SCAN then relaxed that. Longer repeats and other packings weren't searched, so it needn't be the lowest form, and a real film might reconstruct or break up. r²SCAN's relaxation has 0.1 eV of smearing, and k-points that span 40 Å or more. With those it also tried a start with parallel moments and one with mixed signs. The cell is 0.004 eV lower with moments, so it was relaxed again with them, and the other methods start from those. Each method's final run also started from larger moments, whose state is taken, with no further relaxation, if it's over 3 meV lower. Another magnetic order may be lower still.", "tests": "Our sums gave free electrons' exact conductance within 1% in one, two and three dimensions, but they can miscount at a node or a small gap, usually upwards, unless the mesh there is very fine. Several metals' bulk conductances are within about 1% of those that a second code, our DFT code, gave by another method, and CoSi's and CuAl2's within 3%. A finer mesh moved most tested bulks' by at most about 1%. In seven films, of Cu, Ru, Mo, NiAl, MoP, CoSi and NbAs, a cutoff of 600 eV, 5 Å more vacuum, denser k-points or a finer mesh for the bands moved r²SCAN's conductance by at most 1.1%, its excess energy by 0.4% and its work function by 0.03 eV (0.7%). ", "lab_check": "The conductance hasn't been checked against measurements. The work functions missed our check, on 24 clean faces of ten elements, in films of 1.5 nm or more, against Derry, Kern and Worth's recommended values (as arXiv:1902.07811 quotes them). On average r²SCAN's were 0.28 eV (5.9%) off, PBEsol's 0.20 eV (4.2%) and RPBE's 0.41 eV (8.7%), mostly too low, where our mark was 5%. Their changes between faces were 38 to 43% off, against a mark of 35%, though about 89% had the right sign.", "doubts": ["Some of these results are doubtful; see the notes after them."], "results": {"r²SCAN": {"ballistic_conductance_along": {"[1-1-1]": {"in_quanta_of_2e2_over_h_per_nm_of_width": 3.5, "per_area_of_the_cross_section_per_fOhm_m2": 0.931, "the_bulk's_per_fOhm_m2": 0.457, "over_the_bulk's": 2.04, "quanta_with_the_chemical_potential_shifted_by_eV": {"-0.2": 4.04, "-0.1": 3.82, "+0.1": 3.54, "+0.2": 3.5}, "percent_in_the_up_spin": 30, "conductivity_over_the_bulk's_if_all_states_had_one_lifetime": 2.42}, "[001]": {"in_quanta_of_2e2_over_h_per_nm_of_width": 3.23, "per_area_of_the_cross_section_per_fOhm_m2": 0.861, "the_bulk's_per_fOhm_m2": 0.518, "over_the_bulk's": 1.66, "quanta_with_the_chemical_potential_shifted_by_eV": {"-0.2": 3.83, "-0.1": 3.6, "+0.1": 3.27, "+0.2": 3.65}, "percent_in_the_up_spin": 46, "conductivity_over_the_bulk's_if_all_states_had_one_lifetime": 1.68}}, "density_of_states_at_the_chemical_potential_per_eV_and_atom_of_the_conductor": 0.818, "the_bulk's_density_of_states": 0.48, "work_function_eV": 3.94, "excess_energy_eV_per_atom": 1.699, "excess_energy_per_nominal_surface_J_m2": 2.47, "moments_in_the_atoms'_spheres_muB": {"least": 0.0, "most": 0.2, "sum": 0.39}}, "PBEsol": {"lengths_scaled_by": 0.9956, "ballistic_conductance_along": {"[1-1-1]": {"in_quanta_of_2e2_over_h_per_nm_of_width": 4.58, "per_area_of_the_cross_section_per_fOhm_m2": 1.23, "the_bulk's_per_fOhm_m2": 0.442, "over_the_bulk's": 2.77, "quanta_with_the_chemical_potential_shifted_by_eV": {"-0.2": 4.93, "-0.1": 5.06, "+0.1": 3.3, "+0.2": 2.45}, "conductivity_over_the_bulk's_if_all_states_had_one_lifetime": 2.89}, "[001]": {"in_quanta_of_2e2_over_h_per_nm_of_width": 4.48, "per_area_of_the_cross_section_per_fOhm_m2": 1.2, "the_bulk's_per_fOhm_m2": 0.501, "over_the_bulk's": 2.39, "quanta_with_the_chemical_potential_shifted_by_eV": {"-0.2": 4.42, "-0.1": 4.37, "+0.1": 3.94, "+0.2": 3.32}, "conductivity_over_the_bulk's_if_all_states_had_one_lifetime": 2.14}}, "density_of_states_at_the_chemical_potential_per_eV_and_atom_of_the_conductor": 1.22, "the_bulk's_density_of_states": 0.499, "work_function_eV": 4.11, "excess_energy_eV_per_atom": 1.733, "excess_energy_per_nominal_surface_J_m2": 2.54, "moments_in_the_atoms'_spheres_muB": "none"}, "RPBE": {"lengths_scaled_by": 1.009, "ballistic_conductance_along": {"[1-1-1]": {"in_quanta_of_2e2_over_h_per_nm_of_width": 4.15, "per_area_of_the_cross_section_per_fOhm_m2": 1.09, "the_bulk's_per_fOhm_m2": 0.443, "over_the_bulk's": 2.47, "quanta_with_the_chemical_potential_shifted_by_eV": {"-0.2": 4.69, "-0.1": 4.71, "+0.1": 3.17, "+0.2": 2.41}, "percent_in_the_up_spin": 42, "conductivity_over_the_bulk's_if_all_states_had_one_lifetime": 2.57}, "[001]": {"in_quanta_of_2e2_over_h_per_nm_of_width": 3.97, "per_area_of_the_cross_section_per_fOhm_m2": 1.05, "the_bulk's_per_fOhm_m2": 0.497, "over_the_bulk's": 2.11, "quanta_with_the_chemical_potential_shifted_by_eV": {"-0.2": 4.05, "-0.1": 4.02, "+0.1": 3.61, "+0.2": 3.23}, "percent_in_the_up_spin": 49, "conductivity_over_the_bulk's_if_all_states_had_one_lifetime": 1.94}}, "density_of_states_at_the_chemical_potential_per_eV_and_atom_of_the_conductor": 1.19, "the_bulk's_density_of_states": 0.529, "work_function_eV": 3.88, "excess_energy_eV_per_atom": 1.517, "excess_energy_per_nominal_surface_J_m2": 2.16, "moments_in_the_atoms'_spheres_muB": {"least": 0.0, "most": 0.13, "sum": 0.16}, "another_state_of_the_spins": {"from": "larger starting moments", "the_cell's_energy_over_the_state_above_eV": 0.0, "moments_muB": {"least": 0.0, "most": 0.14, "sum": 0.26}}}, "PBEsol+SOC": {"lengths_scaled_by": 0.9956, "ballistic_conductance_along": {"[1-1-1]": {"in_quanta_of_2e2_over_h_per_nm_of_width": 4.24, "per_area_of_the_cross_section_per_fOhm_m2": 1.13, "the_bulk's_per_fOhm_m2": 0.295, "over_the_bulk's": 3.84, "quanta_with_the_chemical_potential_shifted_by_eV": {"-0.2": 4.67, "-0.1": 4.67, "+0.1": 3.14, "+0.2": 2.35}, "conductivity_over_the_bulk's_if_all_states_had_one_lifetime": 4.1}, "[001]": {"in_quanta_of_2e2_over_h_per_nm_of_width": 4.1, "per_area_of_the_cross_section_per_fOhm_m2": 1.1, "the_bulk's_per_fOhm_m2": 0.324, "over_the_bulk's": 3.38, "quanta_with_the_chemical_potential_shifted_by_eV": {"-0.2": 4.07, "-0.1": 3.98, "+0.1": 3.71, "+0.2": 3.14}, "conductivity_over_the_bulk's_if_all_states_had_one_lifetime": 3.06}}, "density_of_states_at_the_chemical_potential_per_eV_and_atom_of_the_conductor": 1.2, "the_bulk's_density_of_states": 0.335}}, "agreement_on_the_conductance_per_area": {"[1-1-1]": {"range_across_methods_as_percent_of_their_mean": 27, "it_is": "above the bulk's in every method"}, "[001]": {"range_across_methods_as_percent_of_their_mean": 32, "it_is": "above the bulk's in every method"}}, "inside_the_film": {"about": "In r²SCAN. The shares of the conductance along [1-1-1] weigh each state by its projections on the atoms' spheres, which favour d orbitals.", "layers": 3, "spacings_of_the_top_layers_in_the_bulk_and_here_A": [[0.754, 0.509], [0.754, 0.488]], "percent_of_the_conductance_by_layer_from_the_top": [["Ta", 43.8], ["Si2", 11.5], ["Ta", 44.7]]}, "structure_in_r²SCAN": {"repeat_A": [[5.0425, 0.0, 0.0], [-2.5071, 4.3751, 0.0]], "currents'_directions": {"[1-1-1]": [1.0, 0.0, 0.0], "[001]": [0.501, 0.865, 0.0]}, "atoms_A": [["Ta", 0.673, 5.481, 7.699], ["Si", -1.848, 5.481, 8.103], ["Si", 1.928, 3.293, 8.273], ["Ta", -0.594, 3.293, 8.696]], "their_moments_muB": [0.05, 0.0, 0.0, 0.18]}, "notes_on_the_results": {"doubts": ["The density hadn't fully settled in the relaxation's last step, so the structure and the moments that are listed with it are less sure.", "It has moments in r²SCAN, unlike the bulk in these runs. r²SCAN tends to overestimate a metal's moments, so they may be too large or spurious.", "The methods differ by over half on the largest moment, which is part of their spread.", "In RPBE two starts ended in different states of the spins. "]}, "run_times": ["r²SCAN relaxation of a bulk crystal, in VASP, 4 runs (2 to 6 atoms): 14 to 229 s each on 16 vCPUs (AMD EPYC, Intel Xeon).", "r²SCAN bands of a bulk crystal, in VASP (6 atoms): 368 s on 32 vCPUs (Intel Xeon).", "PBEsol relaxation of a bulk crystal, in VASP, 4 runs (2 to 6 atoms): 5 to 175 s each on 16 vCPUs (Intel Xeon).", "PBEsol bands of a bulk crystal, in VASP (6 atoms): 208 s on 32 vCPUs (Intel Xeon).", "RPBE relaxation of a bulk crystal, in VASP, 4 runs (2 to 6 atoms): 10 to 297 s each on 16 vCPUs (AMD EPYC, Intel Xeon).", "RPBE bands of a bulk crystal, in VASP (6 atoms): 155 s on 32 vCPUs (AMD EPYC).", "PBEsol bands with spin–orbit coupling of a bulk crystal, in VASP (6 atoms): 788 s on 32 vCPUs (Intel Xeon).", "PBEsol relaxation of a film, in VASP, 2 runs (4 atoms): 65 to 195 s each on 16 vCPUs (Intel Xeon).", "r²SCAN relaxation of a film, in VASP, 2 runs (4 atoms): 550 to 780 s each on 16 vCPUs (AMD EPYC, Intel Xeon).", "r²SCAN single point of a film, in VASP, 3 runs (4 atoms): 478 to 1,658 s each on 16 vCPUs (AMD EPYC, Intel Xeon).", "r²SCAN relaxation of a film, in VASP, which ended unfinished (4 atoms): 3,383 s on 16 vCPUs (AMD EPYC).", "r²SCAN bands of a film, in VASP (4 atoms): 6,013 s on 16 vCPUs (AMD EPYC).", "r²SCAN single point of a bulk crystal, in VASP, 2 runs (2 to 6 atoms): 27 to 329 s each on 16 vCPUs (AMD EPYC).", "PBEsol bands of a film, in VASP (4 atoms): 637 s on 16 vCPUs (AMD EPYC).", "PBEsol single point of a film, in VASP (4 atoms): 276 s on 16 vCPUs (AMD EPYC).", "PBEsol single point of a bulk crystal, in VASP, 2 runs (2 to 6 atoms): 9 to 186 s each on 16 vCPUs (Intel Xeon).", "RPBE bands of a film, in VASP (4 atoms): 892 s on 16 vCPUs (Intel Xeon).", "RPBE single point of a film, in VASP (4 atoms): 256 s on 16 vCPUs (AMD EPYC).", "RPBE single point of a bulk crystal, in VASP, 2 runs (2 to 6 atoms): 9 to 182 s each on 16 vCPUs (AMD EPYC).", "PBEsol bands with spin–orbit coupling of a film, in VASP (4 atoms): 1,086 s on 16 vCPUs (Intel Xeon)."]}